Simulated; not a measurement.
{"formula": "Sr3CaO4", "space_group": "Cmmm", "property": "large polarons", "method": {"name": "r²SCAN, by Fröhlich's model and Feynman's solution of it, from the band masses, the Born charges and the vibrations at Γ", "program": "dft", "known_error": "In our tests on six simple semiconductors and halides, the electrons' coupling lay within 20% of the value that follows from measurements in five (listed by Devreese, arXiv:cond-mat/0004497) and was half of it in CuCl (whose measured phonon we took from memory), and holes, edges of d or f bands and compounds of Pb, Bi or Po weren't tested."}, "notes": ["Masses are in electron masses, at the polar phonons' energy from each band edge, and α is the Fröhlich coupling. The model leaves out short-range forces, which can trap a carrier whatever its α.", "Here k is in the reciprocal vectors of the cell that is given.", "The remaining notes are on the crystal's structure and ground state.", "The gap in r²SCAN is typically 20 to 30% too narrow, by our tests."], "caution": "Some of these results are doubtful; see the notes after them.", "structure": {"cell": {"a": 7.181, "b": 10.146, "c": 3.587}, "sites": [["Sr", "2a", 0, 0, 0], ["Sr", "4f", 0.25, 0.25, 0.5], ["Ca", "2b", 0.5, 0, 0], ["O", "4h", 0.2589, 0, 0.5], ["O", "4i", 0, 0.2551, 0]], "relaxed_in": "r²SCAN", "starting_structure": "a calculated one from the Alexandria database"}, "values": {"electron_frohlich_coupling": null, "electron_polaron_binding_meV": null, "electron_polaron_mass_m_e": null, "hole_frohlich_coupling": 4.51, "hole_polaron_binding_meV": 285, "hole_polaron_mass_m_e": 6.3, "mean_longitudinal_polar_phonon_meV": 59}, "ground_state": {"method": "r²SCAN", "program": "dft", "energy_above_hull_meV_per_atom": 27, "magnetic_order": "none"}, "notes_on_the_results": {"notes": ["ε∞ is 3.53 and ε₀ is 18.3, and 1/ε∞ − 1/ε₀, as a mean over directions, is 0.229. The longitudinal polar modes that screen most lie at about 61 meV.", "Electrons, at the zone-boundary point k = (0, 1, 0.5): the conductivity mass is 0.56, and α uses ⟨√m⟩² = 0.57. Summed over the polar modes, α is 2.63, and with a mean phonon of 59 meV the length √(ħ/2mω) is 10.6 Å. The polaron is bound by 161 meV, and its mass is 0.96. None of these numbers for the electrons counts as a value, since in r²SCAN another valley at Γ, or a flat stretch of the band, lies within 0.05 eV of their edge, and the model leaves that out.", "Holes, at Γ: the conductivity mass is 1.5, and α uses ⟨√m⟩² = 1.7, over 3 bands. Summed over the polar modes, α is 4.51, and with a mean phonon of 59 meV the length √(ħ/2mω) is 6.2 Å. The polaron is bound by 285 meV, and its mass is 6.3. With the band's anisotropy, the coupling is taken to add to the polaron's mass as α = 5.16 would in a round band. The bands' mixing, which is left out, would make the polaron heavier. By direction and band, the masses run from about 0.35 to 6.0 or more, so one mass stands for them only roughly. Another valley at the zone-boundary point k = (0, 1, 0.5), 0.06 eV further from the gap, is left out.", "The remaining notes are on the crystal's structure and ground state.", "Learned potentials relaxed some other structures of this formula and put them higher, and DFT didn't calculate them, so one may still be lower."]}, "run_times": {"this_property": ["r²SCAN DFPT Γ-point phonons, permittivity and Born charges with their ground state (8 atoms, 80 k-points, further k-points of its own for the field's response): 9 s on 16 vCPUs (AMD EPYC).", "r²SCAN single point with band energies, 6 runs (8 atoms, 80 k-points): from 5 s (bands at 4 k-points) to 9 s (bands at 56 k-points) on 4 vCPUs (AMD EPYC), summing to 39 s.", "Together these used 5.0 vCPU-minutes."]}}